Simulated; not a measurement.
{"formula": "Y3Ni7Pd2", "space_group": "R-3m", "property": "Bader charges", "method": {"name": "r²SCAN, with Bader's analysis of the density", "program": "our DFT code", "known_error": "In our tests on over 100 crystals, our DFT code's and VASP's mean charges of an element differed by 0.01 e in the median, and by about 0.3 e at most, in perchlorates, where our DFT code's match a calculation with all the electrons."}, "notes": ["Sites are numbered by element in the order of the structure's list, and are given only where an element's atoms differ by 0.05 e or more.", "A Bader charge is not an oxidation state: in a salt it's usually smaller, and in an alloy it also counts how the atoms share the space.", "Our own script averages the atoms' charges, and gives any maximum of the density on a bond between two like atoms of a non-metal or metalloid to those atoms.", "Electrons between the atoms, as in an electride, count as an atom's unless the density has a maximum there."], "caution": "The crystal's structure or ground state is in some doubt; see the notes after the results.", "values": {"mean_charges_e": {"Y": 1.61, "Ni": -0.5, "Pd": -0.66}, "charges_of_unlike_sites_e": {"Y1": 1.75, "Y2": 1.55, "Ni1": -0.61, "Ni2": -0.49}, "mean_basin_volumes_Å3": {"Y": 14.4, "Ni": 14.5, "Pd": 17.5}}, "structure": {"cell": {"a": 5, "c": 24.905}, "sites": [["Y", "3a", 0, 0, 0], ["Y", "6c", 0, 0, 0.1393], ["Ni", "3b", 0, 0, 0.5], ["Ni", "18h", 0.1658, 0.8342, 0.2467], ["Pd", "6c", 0, 0, 0.3331]], "relaxed_in": "r²SCAN", "starting_structure": "a calculated one from the Alexandria database"}, "ground_state": {"method": "r²SCAN", "program": "our DFT code", "energy_above_hull_meV_per_atom": 57, "magnetic_order": "ferromagnetic", "kind_of_order_is_decided_in_this_method": false}, "notes_on_the_results": {"notes": ["The remaining notes are on the crystal's structure and ground state.", "The magnetic order is undecided, since the lowest states are too close to rank with confidence. DFT often gives a metal weak moments that the real one lacks, so this one's may not be real."]}, "run_times": {"this_property": ["Our DFT code, r²SCAN single point with Bader charges (12 atoms, 512 k-points, spin-polarised): 39 s on 16 vCPUs (AMD EPYC)."]}}